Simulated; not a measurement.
{"formula": "Pb7SnTe8", "space_group": "Fm-3m", "property": "point defect", "of": {"defect": "Te vacancy", "site": ["Te", "24e", 0.2527, 0, 0]}, "method": {"name": "r²SCAN+rVV10 supercell at one k-point, searched from several starting structures in PBEsol, corrected for its size, and set against HSE06's band edges", "program": "VASP 6.6.1, with our DFT code for the band edges and the permittivity, and pydefect 0.10.1 for the correction", "known_error": "Seven anion vacancies' levels were 0.6 eV from measured ones on average; formation energies were 0.5 eV off for Schottky and Frenkel pairs, nearly all in halides, and a like calculation of neutral oxygen vacancies was 0.8 eV off."}, "notes": ["An element's sites are numbered in the order in which the structure lists them.", "The remaining notes are on the crystal's structure and ground state.", "Without spin–orbit coupling, the gap in r²SCAN+rVV10 of a compound of Pb, Bi or Po can be far wider than the real one, as it is in PbTe and Bi₂Te₃.", "With spin–orbit coupling a gap in r²SCAN+rVV10 is usually too narrow, so it needn't be nearer the real one than the gap without."], "caution": "Some of these results are doubtful; see the notes after them.", "structure": {"cell": {"a": 12.943}, "sites": [["Pb", "4a", 0, 0, 0], ["Pb", "24d", 0, 0.25, 0.25], ["Sn", "4b", 0.5, 0.5, 0.5], ["Te", "8c", 0.25, 0.25, 0.25], ["Te", "24e", 0.2527, 0, 0]], "relaxed_in": "r²SCAN+rVV10", "starting_structure": "an ordered model of a disordered alloy, made by putting other elements into a structure from the Materials Project or the Crystallography Open Database and relaxing it with the learned potential PET-OMat"}, "values": {"stable_charges": null, "transition_levels": null, "formation_energy_with_fermi_level_at_valence_band_top_eV": null, "formation_energy_with_fermi_level_in_mid_gap_eV": null}, "ground_state": {"method": "r²SCAN+rVV10", "program": "our DFT code", "energy_above_hull_meV_per_atom": 2, "magnetic_order": "none"}, "notes_on_the_results": {"notes": ["Charges from +2 to 0 were calculated, in a supercell of 64 atoms whose images lie 12.9 Å apart. There, at one mean-value k-point, away from Γ, VASP relaxed 14 defect structures with PBEsol, and then, with r²SCAN+rVV10, the best at each charge that the defect held. A relaxation stops, often at its first step in the second functional, once it is predicted to gain under 4 meV more in the first or 8 meV in the second, and that gain is counted. One that runs out of steps may have up to 50 meV left. The size correction (after Kumagai and Oba) uses a static permittivity taken as over 200. In our DFT code's perturbation theory with r²SCAN a polar vibration is too near zero in frequency to fix the permittivity, and that vibration is taken as real and very soft. Each of two sites of Te had its own search through the charges. The numbers here are for the site Te2, on which the defect costs least in PBEsol at a charge of +2.", "The band edges are HSE06's, by our DFT code, 0.7 eV apart. Aligned by the mean electrostatic potential, HSE06's valence-band top lies 0.13 eV below r²SCAN+rVV10's, and its conduction-band bottom 0.01 eV above r²SCAN+rVV10's, whose gap is 0.59 eV with the supercell's settings. Spin–orbit coupling is left out, and may narrow that gap by up to about 1 eV. Unless it is said below, a deep level stays put while those edges move, so its depth changes by that edge's shift.", "The defect's levels aren't settled, since the perfect crystal itself gains by the distortion that the defect sets off.", "What follows is what came out all the same, and none of it is settled. Started from the distortion around one of the defect's states, the perfect supercell falls by 0.11 eV in PBEsol, and each state's energy may hold a gain of that kind. As the Fermi level rises through the gap, the defect's charge goes from +2 to 0. (+2/0) lies 0.06 eV above the valence-band top and 0.67 eV below the conduction-band bottom. It takes more than one electron at once, but there the charge +1 lies 0.04 eV higher, so near that a negative U isn't shown.", "At a charge of +2, its nearest Sn (at first 3.20 Å away) moves about 0.15 Å outwards, and its 5 nearest Pb (at first 3.24 to 3.27 Å away) move about 0.15 Å outwards. At a charge of 0, its nearest Sn (at first 3.20 Å away) moves about 0.1 Å inwards, and its 5 nearest Pb (at first 3.24 to 3.27 Å away) move by up to 0.2 Å outwards and 0.6 Å inwards.", "Formation energy, not settled: 1.50 eV with the Fermi level in mid-gap (1.38 eV at the valence-band top and 1.50 eV at the conduction-band bottom), under the conditions of growth that favour the defect most, with a chemical potential, counted from the element at 0 K, of −0.57 eV for Te, in equilibrium with elemental Sn and solid PbTe from the Materials Project. Under the conditions that favour it least, it costs 0.50 eV more. These energies put the crystal 2 meV per atom above its competing phases of other formulas, which is within the functional's error, so it is taken as level with them, which narrows the chemical potentials' range or fixes them.", "No run was made at a negative charge, since the search stops where PBEsol shows no level of the defect's own for more electrons, so such a state isn't ruled out. That near the valence-band top, and at so high a charge, (+2/0) may not lie in the gap at all, given the error of the correction for the cell's size. Not every starting structure settled in the search for a distortion that traps an electron at a charge of +2, so a lower state at a charge of +1 may have been missed.", "The levels on the other site are only for information, and are from r²SCAN+rVV10's energies, counted from HSE06's valence-band top. On Te1 it costs 0.09 eV more in mid-gap, and has (+2/+1) at 0.06 eV; (+1/0) at 0.11 eV, though that isn't settled. On Te1 the levels aren't settled, since the perfect crystal itself gains by the distortion that the defect sets off. So a lower state on another site may have been missed."]}, "run_times": {"this_property": ["Our DFT code, r²SCAN single point, 2 runs (16 atoms): 8 s (16 k-points) and 16 s (4×4×4 k-mesh) on 4 vCPUs (AMD EPYC).", "Our DFT code, r²SCAN single point with band energies, 3 runs (16 atoms, 4×4×4 k-mesh): from 12 s (bands at 2 k-points) to 21 s (bands at 20 k-points) on 4 vCPUs, summing to 49 s.", "Our DFT code, HSE06 single point with band energies (16 atoms, 3×3×3 k-mesh, bands at 1 k-point): 47 s on 16 vCPUs (AMD EPYC).", "Our DFT code, r²SCAN DFPT Γ-point phonons, permittivity and Born charges with their ground state (16 atoms, 4×4×4 k-mesh, 7×7×7 k-mesh for the density and further k-points of its own for the field's response): 6.3 min on 4 vCPUs (AMD EPYC 9R45).", "Our DFT code, r²SCAN DFPT Γ-point phonons with their ground state (16 atoms, 7×7×7 k-mesh): 13 s on one H100 GPU.", "pydefect, finite-size charge corrections, 12 runs: 2 to 4 s each on 4 vCPUs (AMD EPYC), summing to 28 s.", "Its runs, timed or not, include those on the perfect crystal, and any on an element, but not those behind its hull of competing phases."]}}